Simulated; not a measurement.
{"formula": "MnScWO6", "space_group": "P4_2nm", "property": "dielectric response", "method": {"name": "r²SCAN+U (U = 1.7 eV on Mn and 3 eV on W) finite displacements for the vibrations and the Born charges, by forces and Berry phases, and HSE06 perturbation theory for the electronic permittivity, at 0 K, in its magnetic order and averaged over that order's domains", "program": "dft", "known_error": "In our tests of this method on magnetic insulators in which HSE06 gave a value, most of them with a U, the electronic permittivity was typically 5% from the measured one (12 crystals, whose mean errors reached 10%), and the static one typically 7% (15, many measured at room temperature, whose mean errors reached 21%)."}, "notes": ["Perturbation theory here doesn't take r²SCAN with spin, so the electronic permittivity is HSE06's, on the same structure.", "The indices and the reflectance, at normal incidence, hold well below the gap and above the vibrations, and the polarisability is by Clausius and Mossotti's relation. A single permittivity is a mean over directions, and the single index and the reflectance follow from the mean electronic permittivity. The principal indices are listed lowest first, and the birefringence is their spread.", "Tensors have x along a and y in the plane of a and b, and a Born tensor is that of the atom at its site's listed position, with a row for each direction of the field. An element's sites are numbered in the structure's order.", "The listed frequencies are harmonic, at Γ and transverse, with each degenerate set given once, and a negative one is imaginary. Stability away from Γ wasn't calculated.", "The values leave out spin–orbit coupling.", "The remaining notes are on the crystal's structure and ground state.", "In our tests on oxides, the gap in r²SCAN with a U missed measured ones by 0.5 eV on average, and was about as often too wide as too narrow.", "r²SCAN+U can choose the wrong magnetic order, or give one to a crystal that really has none."], "caution": "Some of these results are doubtful; see the notes after them.", "structure": {"cell": {"a": 4.743, "c": 9.043}, "sites": [["Mn", "2a", 0, 0, 0], ["Sc", "2a", 0, 0, 0.3311], ["W", "2a", 0, 0, 0.6645], ["O", "4c", 0.1841, 0.1841, 0.834], ["O", "4c", 0.1902, 0.1902, 0.5172], ["O", "4c", 0.2065, 0.2065, 0.1619]], "relaxed_in": "r²SCAN+U (U = 1.7 eV on Mn and 3 eV on W)", "starting_structure": "a calculated one from the Alexandria database"}, "values": {"static_permittivity": null, "electronic_permittivity": 5.18, "ionic_permittivity": null, "refractive_index": 2.28, "principal_refractive_indices": [2.205, 2.205, 2.415], "birefringence": 0.211, "reflectance_below_the_gap": 0.152, "electronic_polarisability_Å3_per_formula_unit": 14.1, "static_permittivity_tensor": null, "electronic_permittivity_tensor": [[4.86, 0, 0], [0, 4.86, 0], [0, 0, 5.83]], "born_charges_e": [{"site": "Mn", "mean": 3.62, "tensor": [[3.3, -0.13, 0], [-0.13, 3.3, 0], [0, 0, 4.26]]}, {"site": "Sc", "mean": 4.3, "tensor": [[3.92, -0.71, 0], [-0.71, 3.92, 0], [0, 0, 5.05]]}, {"site": "W", "mean": 8.2, "tensor": [[7.88, -1.47, 0], [-1.47, 7.88, 0], [0, 0, 8.85]]}, {"site": "O1", "mean": -2.62, "tensor": [[-2.18, -0.88, -0.58], [-0.88, -2.18, -0.58], [-0.41, -0.41, -3.48]]}, {"site": "O2", "mean": -2.57, "tensor": [[-2.19, -0.87, 0.69], [-0.87, -2.19, 0.69], [0.67, 0.67, -3.32]]}, {"site": "O3", "mean": -2.88, "tensor": [[-3.17, -2.0, -0.2], [-2.0, -3.17, -0.2], [-0.12, -0.12, -2.29]]}], "infrared_active_frequencies_cm-1": [-127, 68, 169, 228, 248, 278, 293, 319, 321, 344, 349, 368, 402, 451, 494, 506, 529, 539, 613, 671, 697, 840], "permittivity_that_each_adds": null, "other_optical_frequencies_cm-1": [127, 139, 166, 234, 268, 298, 355, 401, 421, 446, 531, 590, 653, 750, 855], "highest_polar_longitudinal_frequency_cm-1": 856}, "ground_state": {"method": "r²SCAN+U", "program": "dft", "energy_above_hull_meV_per_atom": 34, "magnetic_order": "antiferromagnetic"}, "notes_on_the_results": {"notes": ["The static permittivity is too unsure to count as a result. A vibration at Γ is imaginary, at 127i cm⁻¹, so in r²SCAN+U the crystal would distort, unless zero-point motion or heat holds it. The ions' response holds only at a minimum. Moving the atoms along the vibration at 127i cm⁻¹ would lower the space group to Cm or Pc, or further, depending on how its components are combined. From the electrons and the real vibrations alone, the static permittivity would be 17.4 in the plane of a and b and 23.4 along c, with a mean of 19.4. That leaves out a polar vibration that came out imaginary or at zero, so a real crystal's value may be far higher for a field along that vibration's dipole.", "The lowest optical vibration's kinetic energy is 83% O, and the highest one's 98% O.", "By site, the lowest vibration's kinetic energy is 39% O1 and 34% O3.", "Where the gap without exact exchange is narrow or closed, as it is here, HSE06's electronic permittivity can be far off.", "For comparison, the crystal was relaxed again and calculated wholly in PBEsol, with a U of 3.9 eV on Mn and 6.2 eV on W. Its volume there is 0.3% smaller. Its gap on the k-mesh is then 1.32 eV. That gives a mean electronic permittivity of 6.25 and no firm static one, with the lowest vibration at 53i cm⁻¹. That relaxation, and any run in PBEsol with phonons or Berry phases, count in this record's times, but not in its values."]}, "run_times": {"this_property": ["r²SCAN+U finite-difference Γ-point phonons with their ground state (36 atoms, 60 k-points, spin-polarised): 66 min on 16 vCPUs (Intel Xeon).", "r²SCAN+U single point with Berry-phase polarisation, 55 runs (36 atoms, 128 k-points, spin-polarised): 69 s to 5.2 min each on 16 vCPUs, summing to 2.7 h.", "HSE06 single point (36 atoms, 24 k-points, spin-polarised): 16 min on 16 vCPUs (Intel Xeon).", "HSE06 DFPT permittivity and Born charges with their ground state (36 atoms, 24 k-points, further k-points of its own for the field's response, spin-polarised): 31 min on 32 vCPUs (AMD EPYC).", "PBEsol+U single point, 2 runs (36 atoms, 24 k-points, spin-polarised): 31 to 34 s each on 4 vCPUs (AMD EPYC).", "PBEsol+U single point (36 atoms, 96 k-points, spin-polarised): 56 s on 16 vCPUs (AMD EPYC).", "PBEsol+U search for the lowest filling of the orbitals (36 atoms, 12 k-points, spin-polarised, light settings): 30 s on 4 vCPUs (AMD EPYC).", "PBEsol+U relaxation (36 atoms, 24 k-points, spin-polarised, 7 steps): 25 s on 16 vCPUs (AMD EPYC).", "PBEsol+U single point with band energies, 2 runs (36 atoms, 96 k-points, spin-polarised): 78 s (bands at 30 k-points) and 1.7 min (bands at 70 k-points) on 16 vCPUs (AMD EPYC).", "PBEsol+U DFPT Γ-point phonons, permittivity and Born charges with their ground state (36 atoms, 60 k-points, further k-points of its own for the field's response, spin-polarised): 28 min on 16 vCPUs (Intel Xeon).", "Together these used 90 vCPU-hours."]}}